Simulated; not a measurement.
{"formula": "Sr3GeO5", "space_group": "P4/ncc", "property": "point defect", "of": {"defect": "La on Sr's site", "site": ["Sr", "4c", 0.25, 0.25, -0.0114]}, "method": {"name": "HSE06 supercell at one k-point, with the atoms held where r²SCAN left them after a search in PBEsol, and corrected for its size", "program": "VASP 6.6.1, with our DFT code for the band gap and the permittivities, and pydefect 0.10.1 for the correction"}, "notes": ["Charges from +1 to −1 were calculated, in a supercell of 72 atoms whose images lie 10.0 Å apart. There, at one mean-value k-point, away from Γ, VASP relaxed twelve defect structures with PBEsol, and then, with r²SCAN, the best at each charge that the defect held. A relaxation stops, often at its first step in the second functional, once it is predicted to gain under 4 meV more in the first or 8 meV in the second, and that gain is counted. One that runs out of steps may have up to 50 meV left. The size correction (after Kumagai and Oba) uses a static permittivity of 11.0 to 14.0 by axis. Of two sites it is on the one that is lowest at a charge of +1, by 0.04 eV in PBEsol. Its other charges were started only there, and on another site its levels may differ.", "This La has its usual valence at a charge of +1, so at −1 the last electrons may be trapped on the host's atoms beside it. Only the nearest neighbours are listed, so longer bonds may be left out.", "The remaining notes are on the crystal's structure and ground state.", "The gap in r²SCAN is typically 20 to 30% too narrow, by our tests."], "caution": "Some of these results are doubtful; see the notes after them.", "structure": {"origin_choice": 2, "cell": {"a": 7.073, "c": 11.117}, "sites": [["Sr", "4c", 0.25, 0.25, -0.0114], ["Sr", "8f", 0.0559, 0.9441, 0.25], ["Ge", "4b", 0.75, 0.25, 0], ["O", "4c", 0.25, 0.25, 0.2079], ["O", "16g", 0.163, 0.5755, 0.4023]], "relaxed_in": "r²SCAN", "starting_structure": "a calculated one from the Materials Project"}, "values": {"host_band_gap_eV": 4.62, "stable_charges": null, "transition_levels": [{"charges": "+1/-1", "above_valence_band_eV": null, "below_conduction_band_eV": null}]}, "ground_state": {"method": "r²SCAN", "program": "our DFT code", "energy_above_hull_meV_per_atom": 6, "magnetic_order": "none"}, "notes_on_the_results": {"notes": ["VASP then ran HSE06 on three of the defect's structures and on the perfect cell, with the atoms held. Those are the states that were stable in r²SCAN or might become so, with any other spin that lay lowest in PBEsol but that neither of the two could hold, and the hybrid hasn't tested any other charge. The valence-band top is the perfect cell's highest level, moved by r²SCAN's step from its k-point to the true top, and the gap of 4.6 eV is HSE06's by our DFT code.", "As the Fermi level rises through the gap, the defect's charge seems to go from +1 to −1. (+1/−1) isn't settled: at a charge of 0, the study in r²SCAN, with self-interaction taken out, traps its electron, and the hybrid binds it less than that study does, and by under 0.6 eV if at all, on a structure from that study. Whatever that state's energy, the charges +1 and −1 cross 4.08 eV above the valence-band top and 0.54 eV below the conduction-band bottom, so the donor level is at least that deep. The charge of −1 may not be stable at all, since the state at a charge of 0 may lie lower.", "Counting from the valence-band top, the study from r²SCAN's energies, in the same gap, has (+1/0) at 3.84 eV; (0/−1) unsettled at 4.19 eV. That study's energy at a charge of 0 isn't plain r²SCAN's, whose self-interaction tends to spread a carrier. The trapped electron's energy is taken from its orbital, as calculated in the same structure without that carrier. Not all of that study's levels are settled.", "At a charge of +1, it has 5 O at 2.23 to 2.50 Å, where Sr had 5 O at 2.44 to 2.57 Å. At a charge of −1, it has 5 O at 2.22 to 2.63 Å, where Sr had 5 O at 2.44 to 2.57 Å, and one O atom has moved 0.9 Å off its site.", "With self-interaction taken out, the study in r²SCAN traps an electron 0.78 eV from the conduction-band bottom, at a charge of 0. Methods can differ by half an eV or more on such a carrier, even on one structure.", "Where La has a partly filled d or f shell, its levels are less sure, since its structures and spins come from semilocal functionals, and a hybrid too can misplace such a shell. At a charge of −1 the extra electrons spread widely from each of the search's usual starting structures that settled in PBEsol, whose conduction band lies too low. So four distorted starting structures were relaxed again at a k-point where that band lies 0.88 eV higher. The lowest structure that kept those electrons localised was relaxed in r²SCAN at the usual k-point, and kept them there too.", "These further numbers aren't settled. A state at a charge of 0 isn't counted, since a carrier is bound less than in r²SCAN with its self-interaction taken out. If it is counted, then by HSE06's own states, at +1, 0 and −1, the metastable (+1/0) lies 0.06 eV below the conduction-band bottom.", "HSE06 often makes so wide a gap too narrow, by a few tenths of an eV or, in the widest, by over 2 eV, so levels may lie further from one edge or both than is given, and one just inside the true gap may be missed.", "The remaining notes are on the crystal's structure and ground state.", "The crystal's relaxation moved far from the starting structure."], "on_the_method": {"known_error": "Twenty donors' levels were 0.13 eV from measured ones on average, but the eight deeper than 0.1 eV were 0.3 off and the worst 1.2."}}, "run_times": {"this_property": ["Our DFT code, r²SCAN single point (36 atoms, 16 k-points): 11 s on 4 vCPUs (AMD EPYC).", "Our DFT code, HSE06 single point with band energies (36 atoms, 18 k-points, bands at 1 k-point): 2.1 min on 16 vCPUs (AMD EPYC).", "Our DFT code, r²SCAN single point with band energies (36 atoms, 32 k-points, bands at 4 k-points): 17 s on 4 vCPUs (AMD EPYC).", "Our DFT code, r²SCAN DFPT Γ-point phonons, permittivity and Born charges with their ground state (36 atoms, 16 k-points, further k-points of its own for the field's response): 82 s on 16 vCPUs (AMD EPYC).", "pydefect, finite-size charge corrections, 21 runs: 2 to 3 s each on 4 vCPUs, summing to 43 s.", "Its runs, timed or not, include those on the perfect crystal, and the semilocal search for the defect's structures."]}}